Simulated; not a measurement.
{"formula": "Hf4CoC2", "space_group": "Cmcm", "property": "orbital make-up of the electronic states", "method": {"name": "r²SCAN, with Löwdin's projections of the states", "program": "our DFT code", "known_error": "In our tests on 61 crystals, our DFT code and VASP agreed within 0.05 eV on a centre and 1 point on a share nine times in ten, but another choice of orbitals often changes a share by 10 to 60% of itself, and typically moves a centre by 0.1 eV, or by 0.3 for an early metal's d and 0.7 for a metal's p."}, "notes": ["Our DFT code projects the states on free atoms' orbitals, made orthogonal by Löwdin's method, and our own script averages over energy, so counts and shares are approximate.", "A shell's centre is the mean energy of the middle 80% of its filled states, over all its element's atoms, and its marks are the means around their 10% and 90% points. Its count includes its share of the bonds, so a formally empty shell has one too.", "Energies are from the Fermi level, and states are counted down to −12 eV, or −17 for Hf 5d and C 2p. A shell may have gaps between its marks, so its centre is a mean and needn't be a level. Weight in a distant band can pull a mark far out, and the centre too.", "Densities of states are of both spins, and are converged to about 5%, except beside narrow peaks and in dips. Those at the Fermi level are averaged over about 0.1 eV, so beside a steep edge they take in its tail.", "The rest of the states lies in shells that aren't named, such as most elements' outer s, or in no orbital, as between the atoms. Most metals' empty p shells aren't projected on, so their neighbours' counts and shares take in part of that weight.", "These states are calculated without spin–orbit coupling, which would split Hf 5d.", "The remaining notes are on the crystal's structure and ground state.", "r²SCAN puts the magnetic metals Cr, Fe and Co too low in energy beside many of their compounds, so one that has been made can seem unstable, most of all where that element is among its competing phases.", "r²SCAN can give a metal moments that are too large, or that the real one lacks, and can choose the wrong order."], "values": {"filled_shells": {"Hf 5d": {"electrons_per_atom": 2.9, "centre_eV": -2.45, "lower_mark_eV": null, "upper_mark_eV": -0.5}, "Co 3d": {"electrons_per_atom": 7.8, "centre_eV": -1.89, "lower_mark_eV": -2.8, "upper_mark_eV": -0.9}, "C 2p": {"electrons_per_atom": 3.4, "centre_eV": -3.05, "lower_mark_eV": -5.0, "upper_mark_eV": -1.4}}, "states_at_the_fermi_level_per_eV_per_atom": 0.35, "mean_states_per_eV_per_atom_in_ranges_from_the_fermi_level": {"−1.5 to 0 eV": 0.68, "−0.3 to 0 eV": 0.43, "0 to 0.3 eV": 0.34, "0 to 1.5 eV": 0.43}, "shares_at_the_fermi_level_percent": {"Hf 5d": 65, "Co 3d": 15, "C 2p": 7, "the rest": 13}, "states_at_the_fermi_level_per_eV_per_atom_of_its_element": {"Hf 5d": 0.4, "Co 3d": 0.37, "C 2p": 0.083}}, "structure": {"cell": {"a": 3.276, "b": 10.962, "c": 11.709}, "sites": [["Hf", "4a", 0, 0, 0], ["Hf", "4c", 0, 0.4389, 0.25], ["Hf", "8f", 0, 0.2705, 0.6116], ["Co", "4c", 0, 0.112, 0.25], ["C", "8f", 0, 0.3648, 0.0599]], "relaxed_in": "r²SCAN", "starting_structure": "a calculated one from the Alexandria database"}, "ground_state": {"method": "r²SCAN", "program": "our DFT code", "energy_above_hull_meV_per_atom": 79, "magnetic_order": "antiferromagnetic"}, "notes_on_the_results": {"notes": ["Part of Hf 5d lies far down, among the s bands, which pull its lower mark down to −7.0 eV, so that isn't given as a value.", "Within 1.5 eV of the Fermi level the density of states, per eV and atom and averaged over about 0.1 eV, is highest (1.05) at the lower end of that range. Within 1.5 eV of the Fermi level it is lowest (0.34) at +0.20 eV."]}, "run_times": {"this_property": ["Our DFT code, r²SCAN single point with density of states (28 atoms, 132 k-points, 720-point k-mesh for the density of states, spin-polarised): 8.5 min on 16 vCPUs (Intel Xeon)."]}}